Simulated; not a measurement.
{"formula": "Cr7C3", "space_group": "Pnma", "property": "a calculation that gave no result", "of": {"calculation": "small strains"}, "method": {"name": "small strains, for the crystal as relaxed in r²SCAN", "program": "The DFT code for the ground state"}, "notes": ["The remaining notes are on the crystal's structure and ground state.", "r²SCAN puts the magnetic metals Cr, Fe and Co too low in energy beside many of their compounds, so one that has been made can seem unstable, most of all where that element is among its competing phases.", "r²SCAN can give a metal moments that are too large, or that the real one lacks, and can choose the wrong order."], "structure": {"cell": {"a": 4.501, "b": 6.944, "c": 11.961}, "sites": [["Cr", "4c", 0.0566, 0.25, 0.1235], ["Cr", "4c", 0.2561, 0.25, 0.7027], ["Cr", "4c", 0.2704, 0.25, 0.9141], ["Cr", "8d", 0.0485, 0.0642, 0.3103], ["Cr", "8d", 0.2527, 0.0665, 0.5171], ["C", "4c", 0.4584, 0.25, 0.063], ["C", "8d", 0.035, 0.0319, 0.8486]], "relaxed_in": "r²SCAN", "starting_structure": "a measured one from the Crystallography Open Database"}, "ground_state": {"method": "r²SCAN", "program": "dft", "energy_above_hull_meV_per_atom": 77, "magnetic_order": "antiferromagnetic"}, "notes_on_the_results": {"notes": ["A strained cell's calculation didn't finish."]}, "run_times": {"this_calculation": ["r²SCAN relaxation in a fixed cell for the elastic constants, with its SCF unconverged, 3 runs (40 atoms, 385 k-points, spin-polarised): 59 min to 2.6 h each on 16 vCPUs (AMD EPYC), summing to 4.7 h.", "r²SCAN relaxation in a fixed cell for the elastic constants, with its SCF unconverged, 2 runs (40 atoms, 385 k-points, spin-polarised): 35 min to 1.9 h each on 32 vCPUs (AMD EPYC).", "r²SCAN relaxation in a fixed cell for the elastic constants, unfinished (40 atoms, 385 k-points, spin-polarised): 5.4 h on 32 vCPUs (AMD EPYC).", "Together these used 327 vCPU-hours."]}}